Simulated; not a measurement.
{"molecule": "HfF(OH)3", "what": "The cross section and rate for the ionisation of fluorotrihydroxohafnium by electrons, with its polarisability, in the gas", "formula": "H3FHfO3", "ligands": {"OH": "hydroxo"}, "about": "Each species is calculated as one molecule in vacuum, in its lowest form found. Molecules are chosen to fill series, and some have never been made.", "series": ["The ions of MF(OH)3, in the gas", "The ions of Hf(OH)3X, in the gas", "The ions of HfFX3, in the gas", "The ions of HfF₄₋ₙ(OH)ₙ, in the gas", "The ions of HfF(OH)ₙ, in the gas"], "method": {"structure": "The lowest form found of the neutral, a singlet, from starts that the learned potential OrbMol-v2 proposed. It was relaxed in ωB97X-D3(BJ), in PySCF.", "cross_section": "The binary-encounter-Bethe (BEB) model of Kim and Rudd (Phys. Rev. A 50, 3954), a formula with no fitted constant, on the binding and kinetic energies of Hartree–Fock orbitals from PySCF 2.15.1. Those are in def2-TZVP. The level with the largest share (100%) of the orbital that ωB97X-D3(BJ)'s ion lacks is moved to ωB97M-V's vertical ionisation energy, as is any that lies above that, and the others keep Hartree–Fock's energies, which are often too deep. The rates depend strongly on those levels, so they're rougher than the peak. It's the total over all the ions that a collision gives, but leaves out excitation followed by autoionisation. Orbitals of like energies are listed together. Atoms beyond Ne have that basis uncontracted, and SBKJC core potentials, after Huo and Kim (Chem. Phys. Lett. 319, 576). Ionisation from those cores is left out.", "on_G₀W₀'s_levels": "The same sum, on ωB97X-D3(BJ)'s orbitals in that basis, with their binding energies from PySCF's G₀W₀ (density-fitted, by analytic continuation), and with no level moved. Each estimates a band of the photoelectron spectrum, without spin–orbit coupling, though beyond about 20 eV a real band often breaks up into satellites. Levels that DFT puts deeper than 40 eV only keep DFT's energies, and are marked so. A level's make-up is Löwdin's, in the free atoms' orbitals.", "dipole_and_polarisability": "ωB97M-V without its VV10 term, in PySCF, with all electrons in x2c-TZVPPall and diffuse functions. The polarisability is the electronic part alone, from the dipole in small static fields."}, "checks_against_measurements": ["On 1 measured peak cross section of a transition metal's compound, BEB on Hartree–Fock's levels is off by 0.30 Å² (2.0%), but that is too few to judge. BEB on G₀W₀'s levels is off by 9.7%.", "The rates, and the cross sections away from the peak, aren't checked.", "On 23 measured first photoelectron bands of transition metals' compounds (mostly closed shells), G₀W₀ is off by a mean of 0.25 eV (2.6%) and at most 0.7 eV, which passes the limit of 5% that was set beforehand. Their deeper levels aren't checked.", "On 16 measured polarisabilities (of hydrides, halides, three metallocenes and OsO4), ωB97M-V is off by a mean of 0.31 Å³ (3.6%), which passes the limit of 6% that was set beforehand, as do its trends. It had no case like this one, so this counts as unchecked."], "vertical_ionisation_energy_eV": {"ωB97M-V": 11.53, "PBE0-D3(BJ)": 11.03, "r²SCAN-D4": 10.64, "B2GP-PLYP-D3(BJ)": 11.44, "CCSD(T)": 11.7}, "Hartree–Fock_orbitals_[binding_eV,kinetic_eV,electrons]": [[13.3, 60.2, 2, "moved to the ionisation energy"], [13.7, 58.2, 6], [14.3, 55.1, 4], [16.4, 77.8, 4], [17.0, 81.1, 2], [18.6, 55.5, 4], [19.1, 52.5, 2], [35.0, 74.3, 6], [40.2, 101.1, 2], [45.9, 43.4, 4], [46.3, 48.7, 2], [82.1, 33.1, 2], [559.0, 794.4, 6], [713.9, 1013.4, 2]], "BEB_cross_section_Å²": {"12 eV": 0.0284, "15 eV": 0.455, "20 eV": 2.1, "30 eV": 5.12, "50 eV": 8.08, "70 eV": 9.28, "100 eV": 9.69, "200 eV": 8.53, "500 eV": 5.44, "1000 eV": 3.41}, "its_peak": {"eV": 100, "Å²": 9.69}, "BEB_rate_coefficient_for_Maxwellian_electrons_m³_per_s": {"kT = 2 eV": {"value": 6.8e-17, "with_the_methods'_highest_and_lowest_ionisation_energies": [6.5e-17, 9e-17]}, "kT = 3 eV": {"value": 8.2e-16, "with_the_methods'_highest_and_lowest_ionisation_energies": [8e-16, 9.6e-16]}, "kT = 5 eV": {"value": 7.4e-15, "with_the_methods'_highest_and_lowest_ionisation_energies": [7.3e-15, 8e-15]}, "kT = 10 eV": {"value": 4.9e-14, "with_the_methods'_highest_and_lowest_ionisation_energies": [4.9e-14, 5.1e-14]}}, "on_G₀W₀'s_levels": {"G₀W₀_levels_[binding_eV,kinetic_eV,electrons,make-up]": [[11.7, 62.1, 2, "99% O 2p"], [12.0, 61.5, 4, "91% O 2p"], [12.2, 58.4, 2, "90% O 2p"], [12.7, 56.7, 4, "80% O 2p"], [14.3, 75.5, 4, "81% F 2p"], [14.8, 81.1, 2, "86% F 2p"], [17.0, 57.0, 4, "69% O 2p"], [17.5, 53.7, 2, "72% O 2p"], [30.4, 75.0, 6, "73% O 2s"], [34.9, 106.4, 2, "87% F 2s"], [41.5, 43.5, 6, "93% Hf 5p", "DFT's"], [73.5, 33.6, 2, "98% Hf 5s", "DFT's"], [522.6, 793.8, 6, "100% O 1s", "DFT's"], [672.3, 1012.9, 2, "100% F 1s", "DFT's"]], "BEB_cross_section_Å²": {"12 eV": 0.0179, "15 eV": 1.0, "20 eV": 3.25, "30 eV": 6.61, "50 eV": 9.92, "70 eV": 11.1, "100 eV": 11.5, "200 eV": 9.9, "500 eV": 6.23, "1000 eV": 3.88}, "its_peak": {"eV": 94, "Å²": 11.5}, "BEB_rate_coefficient_for_Maxwellian_electrons_m³_per_s": {"kT = 2 eV": 1.3e-16, "kT = 3 eV": 1.4e-15, "kT = 5 eV": 1.1e-14, "kT = 10 eV": 6.6e-14}, "agreement": "Its first level, at 11.69 eV, is 1% above ωB97M-V's vertical ionisation energy. Its peak is 18% above that on Hartree–Fock's levels, and its rate at kT = 3 eV is 70% above theirs."}, "in_ωB97M-V": {"dipole_moment_D": 2.95, "mean_polarisability_Å³": 7.37}, "atoms_in_ωB97X-D3(BJ)_Å": "Hf 0.000 0.000 0.000; F -0.132 -1.821 -0.622; O -0.189 1.167 -1.521; H -0.085 1.808 -2.216; O -1.412 0.310 1.274; H -2.187 0.591 1.747; O 1.725 0.238 0.828; H 2.445 0.404 1.426", "run_times": ["ωB97X-D3(BJ) relaxations of a neutral species, with its vibrations, and its single points in four functionals and with spin–orbit coupling, and its ions at that structure, its Hartree–Fock orbitals and its dipole in small fields, in PySCF (8 atoms): 398 s on 8 vCPUs (AMD EPYC).", "ωB97X-D3(BJ) single points of a neutral and its cation, with the neutral's Hartree–Fock orbitals and G0W0 levels, in PySCF (8 atoms): 48 s on 4 vCPUs (AMD EPYC)."]}